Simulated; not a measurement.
{"material": "amorphous Al₅₇B₄₃ oxide", "nominal_atomic_percent": {"Al": 22.8, "B": 17.2, "O": 60.0}, "how_its_cells_were_made": "The learned potential PET-MAD-S 1.6 cooled 6 melts of about 100 atoms (starting temperature 3300 to 3700 K) at 90 to 100 K/ps, with its pressure corrected to DFT's, to 45% of their starting temperature, and then to 300 K in a few ps. VASP, in r²SCAN+rVV10 without spin, then relaxed each glass's atoms and volume at 0 K. Springs kept the hot anions from pairing. So fast a quench leaves more disorder than a real glass has, and the composition may really crystallise or unmix.", "cell": "Number 6 of 6. One cell's values scatter about the glass's.", "atoms_in_the_cell": {"Al": 23, "B": 17, "O": 60}, "structure": {"method": "A learned potential's quench, last relaxed in r²SCAN+rVV10 by our DFT code.", "cubic_cell_side_angstrom": 10.554, "positions_angstrom": {"Al": [[8.9, 4.78, 8.3], [9.76, 6.46, 0.17], [6.56, 6.13, 6.98], [6.34, 4.56, 4.57], [1.27, 5.02, 8.84], [4.3, 6.66, 1.35], [5.07, 7.38, 4.54], [1.22, 9.6, 5.7], [2.74, 1.66, 4.69], [8.32, 4.69, 2.2], [9.12, 5.08, 5.3], [3.24, 9.73, 0.73], [8.14, 2.06, 1.09], [7.34, 9.12, 5.67], [5.37, 9.27, 2.87], [8.74, 7.76, 7.97], [1.87, 5.54, 3.03], [2.04, 10.09, 3.18], [1.79, 2.05, 9.7], [0.08, 2.71, 6.95], [3.77, 3.93, 0.82], [4.21, 0.16, 8.97], [2.24, 7.89, 9.65]], "B": [[7.99, 2.36, 8.12], [1.03, 7.9, 1.51], [4.8, 3.02, 6.13], [6.1, 0.25, 0.7], [2.66, 7.2, 5.23], [6.45, 0.56, 7.35], [0.41, 0.31, 8.14], [9.11, 10.11, 1.66], [2.27, 1.75, 1.58], [0.66, 3.45, 4.64], [5.24, 5.19, 9.56], [10.32, 3.63, 0.26], [9.64, 9.28, 3.93], [9.38, 9.8, 9.69], [5.79, 3.47, 2.24], [0.2, 7.09, 5.98], [3.68, 3.18, 8.57]], "O": [[0.39, 10.05, 7.09], [6.06, 8.86, 4.47], [2.83, 9.56, 9.34], [2.3, 3.65, 8.87], [8.01, 4.87, 3.96], [1.38, 2.54, 5.44], [2.7, 6.1, 4.47], [0.97, 6.9, 2.38], [10.35, 6.24, 5.03], [2.27, 0.78, 0.61], [9.13, 0.89, 1.88], [4.44, 4.02, 9.63], [1.45, 7.79, 5.73], [6.41, 10.12, 1.84], [3.55, 1.8, 9.08], [10.0, 3.57, 5.3], [10.19, 7.37, 7.13], [4.22, 2.31, 5.12], [7.28, 7.76, 6.92], [2.17, 1.4, 2.92], [6.92, 1.19, 0.2], [8.08, 3.44, 9.02], [9.33, 3.53, 1.22], [6.81, 1.68, 8.08], [2.53, 10.48, 4.95], [8.9, 6.38, 9.15], [1.5, 9.17, 1.73], [3.73, 9.84, 2.53], [8.7, 6.16, 1.46], [7.15, 3.29, 2.01], [10.5, 10.54, 9.39], [7.22, 0.12, 6.33], [9.16, 9.19, 2.68], [8.95, 8.92, 5.02], [0.18, 2.53, 10.24], [4.98, 7.46, 2.75], [3.4, 7.87, 0.48], [3.15, 5.35, 1.74], [9.07, 2.08, 7.34], [4.88, 10.42, 0.07], [5.87, 6.08, 5.35], [8.64, 9.25, 8.73], [1.06, 4.07, 3.54], [5.79, 5.68, 8.44], [9.05, 9.52, 0.43], [0.01, 4.38, 7.75], [2.3, 2.99, 1.01], [1.05, 1.54, 8.03], [4.12, 3.34, 7.27], [5.28, 10.48, 7.68], [5.45, 4.46, 3.12], [0.63, 7.65, 0.15], [0.2, 4.92, 10.4], [2.08, 6.5, 8.69], [8.12, 5.24, 6.76], [5.32, 5.73, 0.27], [3.74, 7.91, 5.52], [0.42, 9.7, 4.11], [4.87, 2.8, 1.55], [6.06, 3.53, 5.9]]}}, "density": {"method": "The volume that VASP's r²SCAN+rVV10 gave after the learned potential's quench.", "known_error": "It was 4% from the measured density (root mean square) in 45 oxide glasses and dense films.", "g_per_cm3": 2.49}, "thermal_conductivity": {"method": "Calculated by the harmonic theory of Allen and Feldman, in r²SCAN+rVV10 without spin, by our plane-wave PAW DFT code. That relaxed the cell's atoms again at its volume, to 0.003 eV/Å, and found its force constants by perturbation theory, at 500 eV and Γ. They were interpolated to 4×4×4 wavevectors, with the long-ranged forces of the Born charges. A mode's diffusivity sums its couplings to the others by the heat flux, and we gave that sum's delta function a Gaussian's standard deviation of 1.7 meV, which is four spacings of the lower half of the modes. The modes have Bose–Einstein statistics, and the structure is frozen at every temperature. Anharmonicity, the long free paths of sound waves, any electrons' heat and a film's interfaces are left out.", "known_error": "It usually reads low, and it failed its check on films. For about 55 bulk oxide glasses at room temperature, it gave a median 0.8 of the measured value, and 0.65 to 1.1 for eight in ten. About a quarter of those were measured as diffusivities, which we multiplied by our own heat capacities. For 19 oxide and nitride films the median was 0.8 too, but that range was 0.5 to 1.6, and it predicted the changes between one laboratory's films no better than assuming none. In–Zn and In–Ga–Zn oxides read 0.45 to 0.75, and no oxide of Hf or Zr could be checked. Other temperatures are nearly unchecked, and the cold values can be much lower still, as Si₃N₄'s was at 100 K.", "at_300_k_w_per_m_k": 0.887, "along_x_y_and_z_at_300_k_w_per_m_k": [0.831, 0.87, 0.96], "by_temperature_w_per_m_k": {"100 K": 0.402, "150 K": 0.582, "200 K": 0.714, "250 K": 0.813, "300 K": 0.887, "400 K": 0.988, "500 K": 1.05, "600 K": 1.09}}, "dielectric_response": {"method": "Perturbation theory in r²SCAN+rVV10 by our DFT code, on a shifted 2×2×2 mesh, with the ions' part from the harmonic modes at Γ. One soft mode can dominate that part in a cell.", "known_error": "These weren't themselves checked against measurements. In 356 oxide cells both constants were a median 2% above those of a method in VASP, whose static constant erred by about 25% against measured oxides. That one was 1.6 to 1.8 times too high for five of nine films with much La or Zr, and only 0.4 to 0.6 of the four highest measured constants, those of Nb₂O₅, SrTa₂O₆, LaLuO₃ and a bismuth borate.", "electronic_dielectric_constant": 2.46, "static_dielectric_constant": 6.27, "mean_born_charges_e": {"Al": 2.71, "B": 2.19, "O": -1.66}}, "run_times": ["r²SCAN+rVV10 relaxation, perturbation theory with a field and Allen–Feldman sums in our DFT code (100 atoms): 356 s on 16 vCPUs (AMD EPYC)."]}